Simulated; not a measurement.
{"formula": "Ho2Sn2O7", "space_group": "Fd-3m", "property": "quasiparticle band gap", "method": {"name": "G₀W₀ from r²SCAN, without phonons or spin–orbit coupling, but for the values that name the coupling", "program": "our DFT code", "known_error": "In our tests on five crystals with 4f electrons in the core, to which it gave 4 to 7 eV, G₀W₀ from r²SCAN lay 0.4 to 2.2 eV above the measured gap, mostly an edge of absorption, which real 4f levels can lower."}, "notes": ["The 4f electrons of Ho are held in the core, so this is the gap between the other bands, and any 4f level inside it is missed. There is no harder PAW file with that core, so every run has the usual one for Ho.", "Spin–orbit coupling on Sn can narrow the gap by tenths of an eV or more where its p or d states form a band edge, above all a degenerate one.", "Excitons absorb light below this gap: by some tens of meV in a covalent semiconductor, by up to several tenths of an eV in an oxide, and by 1 to 4 eV where molecular ions or separate groups, such as NO₂⁻ or VO₄³⁻, hold them.", "Our DFT code gives the quasiparticle levels, and our own scripts extrapolate them in plane waves and k-points and interpolate them onto a denser mesh of k-points.", "The remaining notes are on the crystal's structure and ground state.", "Ho is calculated as trivalent, with its 4f electrons held in the core, so their moment and levels are left out. Its PAW file is pslibrary's, regenerated with an added f projector that was set by agreement with VASP.", "The ground state's values with spin–orbit coupling are our DFT code's without it, plus the changes that VASP finds in r²SCAN, since our DFT code can't add it with our PAW files that hold 4f electrons in the core."], "values": {"band_gap_eV": 5.14, "gap_type": "direct", "valence_top_at": "Γ", "conduction_bottom_at": "Γ", "least_direct_gap_eV": 5.14, "numerical_error_eV": 0.07, "quasiparticle_weight_at_valence_top": 0.78, "quasiparticle_weight_at_conduction_bottom": 0.84, "gap_between_the_same_states_in_r²SCAN_eV": 3.59, "gap_between_the_same_states_with_bare_exchange_eV": 12.6, "band_gap_with_spin_orbit_eV": 5.12, "least_direct_gap_with_spin_orbit_eV": 5.12}, "structure": {"origin_choice": 2, "cell": {"a": 10.355}, "sites": [["Ho", "16c", 0, 0, 0], ["Sn", "16d", 0.5, 0.5, 0.5], ["O", "8a", 0.125, 0.125, 0.125], ["O", "48f", 0.4112, 0.125, 0.125]], "relaxed_in": "r²SCAN", "starting_structure": "a calculated one from the Materials Project"}, "ground_state": {"method": "r²SCAN", "program": "our DFT code", "energy_above_hull_meV_per_atom": 0, "band_gap_eV": 3.59, "band_gap_with_spin_orbit_eV": 3.57, "magnetic_order_without_4f_moments": "none"}, "notes_on_the_results": {"notes": ["On 16 k-points, with the screening and the empty bands cut off at 100 eV, G₀W₀'s gap is an unconverged 4.76 eV. Extrapolating the mesh, from 8 and 16 points, changes that by 0.00 eV. Extrapolating the basis, by runs with harder PAW files and cutoffs of up to 260 eV on a coarser mesh, and by a remainder that is fitted to higher cutoffs in small cells, changes it by +0.39 eV. The numerical error is about ±0.07 eV, mostly from the basis.", "The gap with spin–orbit coupling is G₀W₀'s, less the 0.02 eV that the coupling takes from the gap in VASP's r²SCAN on this structure. That is only an estimate. The least direct gap with it is estimated in the same way. The coupling can't be added in our DFT code, since our PAW files with 4f electrons in the core are only scalar-relativistic."]}, "run_times": {"this_property": ["Our DFT code, G₀W₀@r²SCAN quasiparticle energies with their ground state, 5 runs (22 atoms): from 12 s (4 k-points, 722 bands, 100 eV screening cutoff) to 71 s (4 k-points, 1,444 bands, 165 eV screening cutoff) on 4 vCPUs (AMD EPYC), summing to 2.6 min.", "Our DFT code, G₀W₀@r²SCAN quasiparticle energies with their ground state (22 atoms, 4 k-points, 2,750 bands, 260 eV screening cutoff): 71 s on 16 vCPUs (AMD EPYC).", "Our DFT code, r²SCAN single point with band energies (22 atoms, 4×4×4 k-mesh, bands at 1 k-point): 10 s on 4 vCPUs (AMD EPYC).", "Together these used 30 vCPU-minutes."]}}